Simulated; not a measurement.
{"formula": "Ho2LuN3", "space_group": "P-3m1", "property": "effective masses", "method": {"name": "r²SCAN without spin–orbit coupling or phonons, as the bare bands' conductivity masses, averaged over each edge's carriers at 300 K", "program": "Our DFT code and BoltzTraP2 26.3.1"}, "notes": ["A carrier's mass is the harmonic mean over directions.", "The distance to the next band is the least at one k-point, among the states within 0.1 eV of the edge.", "Real 4f levels, which are left out, can lie within the gap, and then take the place of a band edge.", "The remaining notes are on the crystal's structure and ground state.", "Ho is calculated as trivalent, with its 4f electrons held in the core, so their moment and levels are left out. Its PAW file is pslibrary's, regenerated with an added f projector that was set by agreement with VASP."], "caution": "Some of these results are doubtful; see the notes after them.", "structure": {"cell": {"a": 3.404, "c": 8.337}, "sites": [["Ho", "2d", "1/3", "2/3", 0.3314], ["Lu", "1a", 0, 0, 0], ["N", "1b", 0, 0, 0.5], ["N", "2d", "1/3", "2/3", 0.8373]], "relaxed_in": "r²SCAN", "starting_structure": "a calculated one from the Open Quantum Materials Database"}, "values": {"electron_mass_mₑ": 0.19, "electron_density_of_states_mass_mₑ": 0.55, "effective_density_of_conduction_states_at_300_K_per_cm3": 1e+19, "conduction_bottom_at": "M", "distance_to_the_next_conduction_band_eV": 3.61, "hole_mass_mₑ": 0.47, "hole_masses_by_direction_mₑ": {"in the ab plane": 0.46, "along c": 0.48}, "hole_density_of_states_mass_mₑ": 1.1, "effective_density_of_valence_states_at_300_K_per_cm3": 2.9e+19, "valence_top_at": "Γ", "distance_to_the_next_valence_band_eV": 0.0}, "ground_state": {"method": "r²SCAN", "program": "our DFT code", "energy_above_hull_meV_per_atom": 4, "magnetic_order_without_4f_moments": "none"}, "notes_on_the_results": {"notes": ["Three bands meet at the valence top, to within 5 meV.", "The gap of these bands, 0.33 eV, is well under HSE06's, 0.87, so a light band's mass is probably too light.", "The remaining notes are on the crystal's structure and ground state.", "In r²SCAN, a gap as narrow as this crystal's is often half the real one, or less."], "on_the_method": {"known_error": "These bands' gap is far from HSE06's, which our tests don't cover, and a light band's mass can then be off by a factor of two or more."}}, "run_times": {"this_property": ["Our DFT code, r²SCAN single point with band energies, 6 runs (6 atoms, 243 k-points): from 13 s (bands at 69 k-points) to 18 s (bands at 320 k-points) on 4 vCPUs (Intel Xeon), summing to 94 s.", "BoltzTraP2, band interpolation and Boltzmann transport (6 atoms, 4 bands, 728 irreducible k-points): 50 s on 4 vCPUs (AMD EPYC).", "Together these used 9.6 vCPU-minutes."]}}